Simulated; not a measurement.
{"formula": "CaBiO3", "space_group": "R3", "property": "surface energy and band edges", "of": {"face": "(1 0 -1 1)", "terminations": ["half a plane of O, with Ca at 0.31 Å beneath it as cut", "half a plane of O, with Bi at 0.73 Å beneath it as cut"]}, "method": {"name": "r²SCAN on a slab", "program": "dft"}, "notes": ["The cut leaves half of one plane on each side, and a face that ends in a whole plane can have very different values.", "The cut breaks 9.6 Bi–O (2.09 to 2.49 Å) and 9.6 Ca–O (2.32 to 2.44 Å) bonds per nm², for the two new faces together.", "The slab's two sides differ, so its energy and stress are their means, and any pair of numbers is in the order of the terminations.", "The slab is bare and stoichiometric. A learned potential (PET-OMat) chose its cut.", "The values leave out spin–orbit coupling.", "The remaining notes are on the crystal's structure and ground state.", "The gap in r²SCAN is typically 20 to 30% too narrow, by our tests."], "caution": "Some of these results are doubtful; see the notes after them.", "structure": {"cell": {"a": 5.818, "c": 15.287}, "sites": [["Ca", "3a", 0, 0, 0], ["Ca", "3a", 0, 0, 0.494], ["Bi", "3a", 0, 0, 0.2181], ["Bi", "3a", 0, 0, 0.7081], ["O", "9b", 0.0443, 0.7081, 0.7734], ["O", "9b", 0.0612, 0.3761, 0.2813]], "relaxed_in": "r²SCAN", "starting_structure": "a calculated one from the Alexandria database", "slab": {"atoms": 100, "thickness_A": 23.9, "surface_cell": {"a": 6.1, "b": 10.25, "gamma": 93.1}}}, "values": {"mean_surface_energy_J_per_m2": null, "ionisation_energy_eV": null, "electron_affinity_eV": null}, "ground_state": {"method": "r²SCAN", "program": "dft", "energy_above_hull_meV_per_atom": 20, "magnetic_order": "none"}, "notes_on_the_results": {"notes": ["As cut, the slab has an electric field inside, from a polar cut or from charge that passes between its sides, and it wasn't relaxed. Another termination of this face needn't have one. Such a field tilts a slab's levels, and makes its energy depend on its thickness. So its figures are unreliable, and none is given as a value.", "The remaining notes are on the crystal's structure and ground state.", "The crystal lies 20 meV per atom above another structure of this formula, one from OQMD in space group R3 too but with its atoms arranged differently."], "on_the_method": {"known_error": "None applies, since it gives no value."}}, "run_times": {"this_property": ["The learned potential PET-OMat, first guess at the structure, which DFT may not use (10 atoms): 9 s on 4 vCPUs (Intel Xeon).", "The learned potential PET-OMat, screening and relaxations of candidate slabs, 6 runs (at most 128 atoms): from 79 s (1 face) to 7.0 min (14 faces) on 16 vCPUs, summing to 15 min.", "r²SCAN single point, 34 runs: from 12 s (40 atoms, 16 k-points, cell with vacuum) to 14 min (90 atoms, 50 k-points, cell with vacuum) on 16 vCPUs (Intel Xeon), summing to 2.1 h.", "r²SCAN single point, 9 runs: from 18 s (10 atoms, 96 k-points) to 41 s (40 atoms, 4 k-points, cell with vacuum) on 4 vCPUs (Intel Xeon), summing to 4.0 min.", "r²SCAN relaxation in a fixed cell, 8 runs (cell with vacuum): from 51 s (40 atoms, 6 k-points, 8 steps) to 20 min (120 atoms, 20 k-points, 13 steps) on 16 vCPUs (Intel Xeon), summing to 40 min.", "r²SCAN single point with band energies (60 atoms, 12 k-points, bands at 20 k-points, cell with vacuum): 3.0 min on 16 vCPUs (Intel Xeon).", "r²SCAN single point with band energies, 2 runs (10 atoms, bands at 1 k-point): 11 s (4×4×4 k-mesh) and 12 s (100 k-points) on 4 vCPUs (Intel Xeon).", "HSE06 single point with band energies (10 atoms, 100 k-points, bands at 3 k-points): 62 s on 16 vCPUs (Intel Xeon).", "HSE06 single point, 2 runs (cell with vacuum): 54 s (40 atoms, 4 k-points) and 9.3 min (60 atoms, 8 k-points) on 16 vCPUs (Intel Xeon).", "Together these used 52 vCPU-hours.", "These runs were for 10 cuts of its faces together."]}}